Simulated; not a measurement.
{"formula": "KNaSmTaO5", "space_group": "P4/nmm", "property": "point defect", "of": {"defect": "N on O's site", "site": ["O", "2c", 0.25, 0.25, 0.9649]}, "method": {"name": "HSE06 supercell at one k-point, with the atoms held where r²SCAN left them after a search in PBEsol, and corrected for its size", "program": "VASP 6.6.1, with our DFT code for the band gap and the permittivities, and pydefect 0.10.1 for the correction"}, "notes": ["Only the nearest neighbours are listed, so longer bonds may be left out.", "In such a compound of Ta, HSE06's gap may be too wide as well as too narrow, and the levels' depths err with it.", "The remaining notes are on the crystal's structure and ground state.", "Sm is calculated as trivalent, with its 4f electrons held in the core, so their moment and levels are left out. Its PAW file is pslibrary's, regenerated with an added f projector that was set by agreement with VASP.", "Sm's empty 4f level may really lie below the conduction band, and narrow the gap.", "The gap in r²SCAN is usually too narrow, unless a real 4f level lies inside it.", "The ground state's values with spin–orbit coupling are our DFT code's without it, plus the changes that VASP finds in r²SCAN, since our DFT code can't add it with our PAW files that hold 4f electrons in the core."], "caution": "Some of these results are doubtful; see the notes after them.", "values": {"host_band_gap_eV": 5.08, "stable_charges": null, "transition_levels": [{"charges": "+2/0", "above_valence_band_eV": null, "below_conduction_band_eV": null}, {"charges": "0/-1", "above_valence_band_eV": 1.86, "below_conduction_band_eV": 3.22}]}, "structure": {"origin_choice": 2, "cell": {"a": 5.691, "c": 8.226}, "sites": [["K", "2a", 0.75, 0.25, 0], ["Na", "2c", 0.25, 0.25, 0.2411], ["Sm", "2b", 0.75, 0.25, 0.5], ["Ta", "2c", 0.25, 0.25, 0.7407], ["O", "2c", 0.25, 0.25, 0.9649], ["O", "8j", 0.0187, 0.0187, 0.6693]], "relaxed_in": "r²SCAN", "starting_structure": "a calculated one from the Materials Project"}, "ground_state": {"method": "r²SCAN", "program": "our DFT code", "energy_above_hull_meV_per_atom": 0, "magnetic_order_without_4f_moments": "none"}, "notes_on_the_results": {"notes": ["Charges from +3 to −1 were calculated, in a supercell of 72 atoms whose images lie 11.4 Å apart. There, at one mean-value k-point, away from Γ, VASP relaxed 19 defect structures with PBEsol, and then, with r²SCAN, the best at each charge that the defect held. A relaxation stops, often at its first step in the second functional, once it is predicted to gain under 4 meV more in the first or 8 meV in the second, and that gain is counted. One that runs out of steps may have up to 50 meV left. The size correction (after Kumagai and Oba) uses a static permittivity of 12.2 to 12.8 by axis. Of two sites it is on the one that is lowest at a charge of −1, by 0.05 eV in PBEsol. Its other charges were started only there, and on another site its levels may differ.", "VASP then ran HSE06 on four of the defect's structures and on the perfect cell, with the atoms held. Those are the states that were stable in r²SCAN or might become so, and the hybrid hasn't tested any other charge. The valence-band top is the perfect cell's highest level, moved by r²SCAN's step from its k-point to the true top, and the gap of 5.1 eV is HSE06's by our DFT code. These values leave out spin–orbit coupling, which hardly changes the ground state's gap. The 4f electrons of Sm are held in the core, so any band edge, level or trapping that they would bring is left out.", "The study in r²SCAN has these doubts. The closed shell at a charge of +1 came out unstable beside a stable open one, from whose structure it wasn't started. So a lower form or spin of it may have been missed, and its energy and levels aren't settled. The hybrid ran only on its structures, so a level beside a charge of +1 isn't settled here either.", "As the Fermi level rises through the gap, the defect's charge seems to go from +2 to 0, then −1. (+2/0) isn't settled, and came out 1.80 eV above the valence-band top and 3.28 eV below the conduction-band bottom. It takes more than one electron at once, but there the charge +1 lies 0.07 eV higher, so near that a negative U isn't shown. (0/−1) lies 1.86 eV above the valence-band top and 3.22 eV below the conduction-band bottom.", "Counting from the valence-band top, the study from r²SCAN's energies, in the same gap, has (+2/0) at 1.52 eV; (0/−1) at 1.86 eV. Not all of that study's levels are settled.", "At a charge of −1, it has 1 Ta at 1.83 Å, where O had 1 Ta at 1.84 Å. At a charge of 0, with one unpaired electron and 73% of the atoms' spin on one N, it has 1 Ta at 1.94 Å and 1 Na at 2.33 Å, where O had 1 Ta at 1.84 Å and 1 Na at 2.27 Å. At a charge of +2, with one unpaired electron and 94% of the atoms' spin on one N and one O, it has 1 O at 1.38 Å and 1 Ta at 2.02 Å, where O had 1 Ta at 1.84 Å, and lies 0.6 Å off the site, and one O atom has moved 1.6 Å towards the defect's site."], "on_the_method": {"known_error": "Only two deep acceptors' levels were checked, which were 0.06 and 0.13 eV deeper than measured."}}, "run_times": {"this_property": ["Our DFT code, r²SCAN single point (18 atoms, 36 k-points): 11 s on 4 vCPUs (Intel Xeon).", "Our DFT code, HSE06 single point (18 atoms, 32 k-points): 41 s on 16 vCPUs (Intel Xeon).", "Our DFT code, r²SCAN single point with band energies (18 atoms, 64 k-points, bands at 4 k-points): 17 s on 4 vCPUs (Intel Xeon).", "Our DFT code, r²SCAN DFPT Γ-point phonons, permittivity and Born charges with their ground state (18 atoms, 36 k-points): 3.5 min on 16 vCPUs (AMD EPYC).", "pydefect, finite-size charge corrections, 23 runs: 2 to 4 s each on 4 vCPUs, summing to 57 s.", "Its runs, timed or not, include those on the perfect crystal, and the semilocal search for the defect's structures."]}}